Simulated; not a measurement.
{"formula": "ScRh4CuAl2", "space_group": "P4/mmm", "property": "orbital make-up of the electronic states", "method": {"name": "r²SCAN, with Löwdin's projections of the states", "program": "our DFT code", "known_error": "In our tests on 61 crystals, our DFT code and VASP agreed within 0.05 eV on a centre and 1 point on a share nine times in ten, but another choice of orbitals often changes a share by 10 to 60% of itself, and typically moves a centre by 0.1 eV, or by 0.3 for an early metal's d and 0.7 for a metal's p."}, "notes": ["Our DFT code projects the states on free atoms' orbitals, made orthogonal by Löwdin's method, and our own script averages over energy, so counts and shares are approximate.", "A shell's centre is the mean energy of the middle 80% of its filled states, over all its element's atoms, and its marks are the means around their 10% and 90% points. Its count includes its share of the bonds, so a formally empty shell has one too.", "Energies are from the Fermi level, and states are counted down to −12 eV, or −17 for Sc 3d and Al 3p. A shell may have gaps between its marks, so its centre is a mean and needn't be a level. Weight in a distant band can pull a mark far out, and the centre too.", "Densities of states are of both spins, and are converged to about 5%, except beside narrow peaks and in dips. Those at the Fermi level are averaged over about 0.1 eV, so beside a steep edge they take in its tail.", "The rest of the states lies in shells that aren't named, such as most elements' outer s, or in no orbital, as between the atoms. Most metals' empty p shells aren't projected on, so their neighbours' counts and shares take in part of that weight.", "The d shell of Sc is wide enough to take in part of the neighbours' states, so its weight in the filled states and at the Fermi level can be too high."], "values": {"filled_shells": {"Sc 3d": {"electrons_per_atom": 1.8, "centre_eV": -2.81, "lower_mark_eV": -5.4, "upper_mark_eV": -0.8}, "Rh 4d": {"electrons_per_atom": 8.5, "centre_eV": -2.54, "lower_mark_eV": -4.5, "upper_mark_eV": -0.8}, "Cu 3d": {"electrons_per_atom": 9.7, "centre_eV": -2.36, "lower_mark_eV": -4.0, "upper_mark_eV": -0.9}, "Al 3p": {"electrons_per_atom": 2.1, "centre_eV": -3.46, "lower_mark_eV": -5.6, "upper_mark_eV": -0.9}}, "states_at_the_fermi_level_per_eV_per_atom": 0.37, "mean_states_per_eV_per_atom_in_ranges_from_the_fermi_level": {"−1.5 to 0 eV": 1.03, "−0.3 to 0 eV": 0.55, "0 to 0.3 eV": 0.29, "0 to 1.5 eV": 0.27}, "shares_at_the_fermi_level_percent": {"Rh 4d": 64, "Al 3p": 12, "Cu 3d": 10, "Sc 3d": 6, "the rest": 8}, "states_at_the_fermi_level_per_eV_per_atom_of_its_element": {"Sc 3d": 0.19, "Rh 4d": 0.48, "Cu 3d": 0.29, "Al 3p": 0.18}}, "structure": {"cell": {"a": 4.273, "c": 6.055}, "sites": [["Sc", "1a", 0, 0, 0], ["Rh", "4i", 0, 0.5, 0.2602], ["Cu", "1d", 0.5, 0.5, 0.5], ["Al", "1b", 0, 0, 0.5], ["Al", "1c", 0.5, 0.5, 0]], "relaxed_in": "r²SCAN", "starting_structure": "a calculated one from the Open Quantum Materials Database"}, "ground_state": {"method": "r²SCAN", "program": "our DFT code", "energy_above_hull_meV_per_atom": 12, "magnetic_order": "none"}, "notes_on_the_results": {"notes": ["Within 1.5 eV of the Fermi level the density of states, per eV and atom and averaged over about 0.1 eV, is highest (1.85) at −1.35 eV. It stays above half of that from −2.78 to −0.98 eV, which reaches beyond those 1.5 eV. Within 1.5 eV of the Fermi level it is lowest (0.13) at +0.45 eV."]}, "run_times": {"this_property": ["Our DFT code, r²SCAN single point with density of states (8 atoms, 384 k-points, 2,475-point k-mesh for the density of states): 36 s on 4 vCPUs (AMD EPYC)."]}}